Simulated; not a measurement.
{"formula": "Sc3SnC", "space_group": "Pm-3m", "property": "Mössbauer parameters", "of": {"nucleus": "119Sn"}, "method": {"name": "r²SCAN", "program": "dft", "known_error": "In our tests its isomer shifts missed 27 measured ones by 0.12 mm/s on average, and its splittings were typically a quarter off, and too large for tin(II)."}, "notes": ["The parameters are for atoms at rest.", "The isomer shift is against CaSnO₃ or SnO₂, from the density at the nucleus by a straight line that is fitted to measured shifts. How well it ranks similar crystals hasn't been tested.", "The values leave out spin–orbit coupling."], "structure": {"cell": {"a": 4.523}, "sites": [["Sc", "3c", 0, 0.5, 0.5], ["Sn", "1a", 0, 0, 0], ["C", "1b", 0.5, 0.5, 0.5]], "relaxed_in": "r²SCAN", "starting_structure": "a calculated one from the Materials Project"}, "values": {"sites": {"Sn": {"isomer_shift_mm_per_s": 1.61, "quadrupole_splitting_mm_per_s": 0}}}, "ground_state": {"method": "r²SCAN", "program": "dft", "energy_above_hull_meV_per_atom": 0, "magnetic_order": "none"}, "notes_on_the_results": {"notes": ["By Löwdin's projections, Sn's valence shell holds 1.41 s and 3.51 p electrons. These counts move charge from anions to cations, so they compare only between sites with like neighbours, and to about 0.03 electron. In a few test crystals an s electron was worth about +3.6 mm/s of shift, and a p electron −0.4."]}, "run_times": {"this_property": ["r²SCAN single point with electric field gradients, 2 runs (5 atoms): 8 s (2,048 k-points) and 13 s (4,394 k-points) on 4 vCPUs (Intel Xeon).", "r²SCAN single point (5 atoms, 11×11×11 k-mesh): 8 s on 4 vCPUs (Intel Xeon).", "Together these used 1.9 vCPU-minutes."]}}